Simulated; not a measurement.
{"step": "cyclo[CCHCHCHCHCH]* + O* → cyclo[CCCHCHCHCH]* + OH*", "face": "Mo(110)", "about": "Part of a network of reactions for the thermal atomic layer deposition of Mo on itself. The slab was cut from the crystal at rev-vdW-DF2's lattice (a = 3.149 Å), and is 6.7 Å thick, with its lowest 50% of atoms held. In rev-vdW-DF2's tests of this slab with Cl, CO and an adatom, a finer k-mesh than the energies' moved an energy of adsorption by up to 0.03 eV (1.5%), a wider cell (where the site was the same) by 0.02 eV (0.8%), and more held layers by 0.02 eV (0.9%), where the percentages are of those energies' mean size. ", "method": "Plane-wave PAW DFT in our DFT code. rev-vdW-DF2 made the structures and vibrations, from starts that learned potentials proposed, and r²SCAN+rVV10, optB88-vdW and RPBE are single points on those structures. optB88-vdW is close kin to rev-vdW-DF2, so their agreement shows little, and RPBE has no dispersion, so it binds large fragments too weakly. A star marks what is adsorbed. Each fragment is alone in its cell on a clean face, where a film that grows is crowded and rough. Energies are electronic, with no zero-point energy unless they say so. The slab is Mo64, with its lowest 32 atoms held, in a cell of 1.12 nm² by 22.5 Å, with a dipole correction. Its k-mesh is 2×2 shifted for structures and 3×3 for energies, which are extrapolated from a Gaussian smearing of 0.2 eV. Each energy had a search for lower electronic states. rev-vdW-DF2's also tested for a magnet, and the other methods have spin only where it found one. Wavenumbers are with the slab held still, so by the reduced mass the stretch of a bond to one of its atoms is too low, by up to about half where that atom is much the lighter. Reactants and products are each at their lowest found, and apart, from runs that aren't among those timed here. Atoms count as bonded within 1.22 times the sum of their covalent radii plus 0.1 Å, and hollows of different stacking aren't told apart.", "search": "The learned potential PET-MAD began 18 scans and 40 guesses with the bonds half made, and refined the lowest, which it also tried at 24 other places. Another learned potential climbed from 32 copies of the lowest tops. DFT tried 4 of the lowest paths, and a lower one may exist. Moves between sites and conformers are taken to be faster than the step. One calculator jumped between all these structures, which is the likely cause of any warning on its trajectory's energy.", "known_errors": ["Against 15 barriers of small molecules on Ru, Rh, Ir and NiAl, derived from measurements (three are those of functionals that match molecular beams, one of them RPBE), the mean absolute error was 0.41 eV (46% of the mean size) in rev-vdW-DF2, 0.50 (55%) in r²SCAN+rVV10, 0.35 (39%) in optB88-vdW and 0.16 (18%) in RPBE. On average rev-vdW-DF2 put the 7 from the gas 0.56 eV (77%) too low, the 5 splittings on the surface 0.29 eV (31%) too low and the 3 recombinations 0.28 eV (22%) too high. In rev-vdW-DF2, 29 differences between them of over 0.2 eV (0.87 on average) were 58% off, and 86% had the right sign. So rev-vdW-DF2 missed our pass mark (0.2 eV and 25%, with differences under 50% off and 85% right in sign). RPBE met it. Trends between faces are barely tested. No measured case had a halogen, a precursor or a large ligand, or was on Mo or a silicide.", "A random 162 steps were searched again on PET-MAD alone, about three times as hard and from another seed. In rev-vdW-DF2 its top was over 0.1 eV lower (about 14% of a typical barrier) in 24, and that much higher in 11. Only 10 of the lower ones were converged saddles that lead to the products, and those were at most 0.5 eV lower.", "As a test of the program alone, VASP made r²SCAN+rVV10 single points on the same structures for 1099 steps of smaller fragments without spin. Its barriers differed from our DFT code's by a mean 0.004 eV (0.6% of their mean size), and by at most 0.03."], "outcome": "The top is a saddle that was converged on DFT's forces, with a negative curvature along its mode. DFT relaxations from its two sides gave the structures before and after it. Those could stop at 0.05 eV/Å, so either may be a shelf and no true minimum.", "top_above_the_reactants_eV": {"rev-vdW-DF2": 1.62, "r²SCAN+rVV10": 1.69, "optB88-vdW": 1.64, "RPBE": 1.62, "range": "0.07 eV, 4% of their mean size (0.07 eV without RPBE)"}, "reaction_energy_eV": {"rev-vdW-DF2": 0.79, "r²SCAN+rVV10": 0.79, "optB88-vdW": 0.64, "RPBE": 0.34, "range": "0.45 eV, 70% of their mean size (0.15 eV without RPBE)", "signs": "agree"}, "rates": {"about": "By transition-state theory, at kT/h over the highest in free energy of the top and the two sides, with no tunnelling, diffusion or count of equivalent paths. Where two fragments meet, a constant is per site, and is to be multiplied by both coverages. The adsorbate's atoms vibrate harmonically on a rigid slab, with imaginary modes and those under 50 cm⁻¹ raised to that, which understates the entropy of what is loosely bound.", "°C": [200, 300, 400], "forward": {"rev-vdW-DF2_zero_point_change_to_the_top_eV": -0.14, "rev-vdW-DF2_prefactor_over_the_top_at_300_°C_per_s": "2.3e+13", "log10_rate_constant_per_s": {"rev-vdW-DF2": [-2.4, 0.4, 2.4], "r²SCAN+rVV10": [-3.2, -0.2, 1.9], "optB88-vdW": [-2.7, 0.2, 2.2], "RPBE": [-2.4, 0.4, 2.4], "range": [0.8, 0.6, 0.5], "range_without_RPBE": [0.8, 0.6, 0.5]}}, "backward": {"rev-vdW-DF2_zero_point_change_to_the_top_eV": -0.2, "rev-vdW-DF2_prefactor_over_the_top_at_300_°C_per_s": "1.2e+12", "log10_rate_constant_per_s": {"rev-vdW-DF2": [5.4, 6.6, 7.4], "r²SCAN+rVV10": [4.6, 5.9, 6.9], "optB88-vdW": [3.5, 5.1, 6.1], "RPBE": [0.5, 2.6, 4.0], "range": [4.9, 4.0, 3.4], "range_without_RPBE": [1.9, 1.5, 1.3]}}}, "in_rev-vdW-DF2": {"apart": {"cyclo[CCHCHCHCHCH]*": "C to 3 Mo; C to 2 Mo (×2); C to 1 Mo (×3)", "O*": "O to 3 Mo", "cyclo[CCCHCHCHCH]*": "C to 3 Mo (×2)", "OH*": "O to 3 Mo"}, "along_the_path": {"before": {"eV_against_the_top_on_the_structures_mesh": -1.57, "parting_C10–H11_Å": 1.1, "forming_H11–O12_Å": 2.59, "bonded": "C to 3 Mo; C to 1 Mo (×4); C to 2 Mo; O to 3 Mo"}, "top": {"eV_against_the_top_on_the_structures_mesh": 0.0, "parting_C10–H11_Å": 1.63, "forming_H11–O12_Å": 1.25, "bonded": "C to 3 Mo; C to 1 Mo (×3); C to 2 Mo; H to 1 Mo; O to 3 Mo"}, "after": {"eV_against_the_top_on_the_structures_mesh": -0.59, "parting_C10–H11_Å": 3.19, "forming_H11–O12_Å": 0.97, "bonded": "C to 3 Mo; C to 1 Mo (×2); C to 2 Mo (×2); O to 3 Mo"}}, "at_the_top": {"bonds_to_the_slab_Å": {"C1–Mo(s)": [2.08, 2.4, 2.61], "C2–Mo(s)": [2.27], "C6–Mo(s)": [2.39], "C8–Mo(s)": [2.23], "C10–Mo(s)": [2.24, 2.29], "H11–Mo(s)": [1.99], "O12–Mo(s)": [2.13, 2.17, 2.19]}, "own_bonds_Å": {"C1–C2": 1.46, "C2–C4": 1.41, "C4–C6": 1.46, "C6–C8": 1.47, "C1–C10": 1.47, "C8–C10": 1.45, "H11–O12": 1.25}, "bader_charge_e": -2.14, "bader_charges_e": {"C1": -0.5, "C2": -0.16, "C4": -0.1, "C6": -0.23, "C8": -0.16, "C10": -0.45, "O12": -1.12}, "work_function_eV": {"clean": 4.84, "with_it": 4.33}, "d_band_centre_of_the_bonded_atoms_when_clean_eV": -0.21, "largest_move_of_a_slab_atom_Å": 0.15, "wavenumbers_cm-1": "1506i 98 143 174 241 283 294 339 358 420 435 478 559 598 619 688 754 786 830 883 893 946 990 1036 1089 1100 1187 1236 1287 1338 1390 1470 3019 3030 3061 3078", "structure_Å": "C1 0.00 0.00 1.60; C2 -0.79 1.01 2.30; H3 -1.74 0.77 2.78; C4 -0.16 2.26 2.48; H5 -0.67 3.08 3.00; C6 1.28 2.35 2.25; H7 1.78 3.25 2.61; C8 2.09 1.12 2.25; H9 3.10 1.13 2.66; C10 1.45 -0.10 1.77; H11 1.86 -1.67 1.87; O12 2.02 -2.82 1.42; Mo(s) -0.43 -1.24 -0.01; Mo(s) -1.23 1.42 0.11; Mo(s) 1.62 1.38 0.09; Mo(s) 2.53 -1.18 0.07; Mo(s) 0.62 -3.72 0.11; Mo(s) 3.41 -3.81 0.09"}}, "run_times": ["a search for a fragment's poses with the learned potential PET-MAD (75 atoms): 140 s on 16 vCPUs (AMD EPYC).", "a search for a step's saddles with the learned potential PET-MAD (76 atoms): 872 s on 16 vCPUs (AMD EPYC).", "rev-vdW-DF2 search for a saddle and its ends in our DFT code, with the learned potential PET-MAD choosing the steps, 2 runs (76 atoms): 327 to 606 s each on 16 vCPUs (AMD EPYC).", "rev-vdW-DF2 relaxation of a slab in our DFT code (64 atoms): 29 s on 16 vCPUs (AMD EPYC).", "rev-vdW-DF2 single point on a slab in our DFT code, with a search for lower electronic states, 3 runs (64 to 76 atoms): 19 to 243 s each on 16 vCPUs (AMD EPYC).", "r²SCAN+rVV10 single point on a slab in our DFT code, with a search for lower electronic states, 2 runs (64 to 76 atoms): 123 to 127 s each on 16 vCPUs (AMD EPYC).", "optB88-vdW single point on a slab in our DFT code, with a search for lower electronic states, 2 runs (64 to 76 atoms): 37 to 68 s each on 16 vCPUs (AMD EPYC).", "RPBE single point on a slab in our DFT code, with a search for lower electronic states, 2 runs (64 to 76 atoms): 32 to 36 s each on 16 vCPUs (AMD EPYC).", "searches for saddles and their ends with a learned potential, and not DFT (76 atoms): 18 s on one shared H100.", "rev-vdW-DF2 force constants of an adsorbate by finite differences in our DFT code, 2 runs (76 atoms): 428 to 454 s each on 16 vCPUs (AMD EPYC)."]}